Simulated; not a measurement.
{"formula": "Ho2(CO3)(OH)4", "space_group": "P2_1/c", "property": "Bader charges", "method": {"name": "r²SCAN+rVV10, with Bader's analysis of the density", "program": "our DFT code", "known_error": "In our tests on ten compounds of lanthanides with 4f in the core, our DFT code's charge on the lanthanide was 0.03 to 0.08 e higher than VASP's, and no other element's differed by more."}, "notes": ["A Bader charge is not an oxidation state: in a salt it's usually smaller, and in an alloy it also counts how the atoms share the space.", "Our own script averages the atoms' charges, and gives any maximum of the density on a bond between two like atoms of a non-metal or metalloid to those atoms.", "The remaining notes are on the crystal's structure and ground state.", "Ho is calculated as trivalent, with its 4f electrons held in the core, so their moment and levels are left out. Its PAW file is pslibrary's, regenerated with an added f projector that was set by agreement with VASP.", "The gap in r²SCAN+rVV10 is usually too narrow, but the 4f levels that are left out, above all Pr's and Tb's, can really lie inside a wide gap, and make the real one narrower still."], "structure": {"cell": {"a": 6.205, "b": 5.94, "c": 15.198, "beta": 96.96}, "sites": [["Ho", "4e", 0.0789, 0.2383, 0.318], ["Ho", "4e", 0.0917, 0.2519, 0.5655], ["H", "4e", 0.2719, 0.6711, 0.0768], ["H", "4e", 0.3142, 0.5282, 0.4454], ["H", "4e", 0.3248, 0.5022, 0.6974], ["H", "4e", 0.3309, 0.5457, 0.2131], ["C", "4e", 0.4007, 0.5739, 0.8826], ["O", "4e", 0.1208, 0.6318, 0.059], ["O", "4e", 0.171, 0.028, 0.1897], ["O", "4e", 0.1756, 0.0467, 0.947], ["O", "4e", 0.1943, -0.0051, 0.7337], ["O", "4e", 0.1938, 0.6134, 0.8736], ["O", "4e", 0.4555, 0.1219, 0.3562], ["O", "4e", 0.4651, 0.2218, 0.5851]], "relaxed_in": "r²SCAN+rVV10", "starting_structure": "a calculated one from the Materials Project"}, "values": {"mean_charges_e": {"Ho": 2.27, "H": 0.6, "C": 2.37, "O": -1.33}, "mean_basin_volumes_Å3": {"Ho": 12.6, "H": 2.4, "C": 3.3, "O": 14.4}}, "ground_state": {"method": "r²SCAN+rVV10", "program": "our DFT code", "energy_above_hull_meV_per_atom": 0, "magnetic_order_without_4f_moments": "none"}, "run_times": {"this_property": ["Our DFT code, r²SCAN+rVV10 single point with Bader charges (56 atoms, 80 k-points): 49 s on 16 vCPUs (AMD EPYC)."]}}